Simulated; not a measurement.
{"step": "Co(EtCp)2* → Co(EtCp)* + (EtCp)*", "covered_by": "Co*, 9 in the cell, or 6.1 a nm²", "abbreviations": {"EtCp": "ethylcyclopentadienyl, C7H9"}, "face": "CoSi₂(111)", "about": "Part of a network of reactions for the thermal atomic layer deposition of CoSi2 on itself. The slab was cut from the crystal at rev-vdW-DF2's lattice (a = 5.349 Å), and is 10.7 Å thick, with its lowest 50% of atoms held and Si outermost. In rev-vdW-DF2 it had the lowest surface energy of 18 endings of 9 low-index faces that aren't polar, each in its smallest cell, at chemical potentials midway between those of the film's equilibria with its two neighbouring solids. In rev-vdW-DF2's tests of this slab with Cl, CO and an adatom, a finer k-mesh than the energies' moved an energy of adsorption by up to 0.02 eV (1.6%), a wider cell (where the site was the same) by 0.01 eV (1.2%), and more held layers by 0.09 eV (7.5%), where the percentages are of those energies' mean size.", "method": "Plane-wave PAW DFT in our DFT code. rev-vdW-DF2 made the structures and vibrations, from starts that learned potentials proposed, and r²SCAN+rVV10, optB88-vdW and RPBE are single points on those structures. optB88-vdW is close kin to rev-vdW-DF2, so their agreement shows little. RPBE has no dispersion, so it binds large fragments too weakly, to the slab and to each other. A star marks what is adsorbed. Energies are electronic, with no zero-point energy unless they say so. PET-MAD ran with D3 dispersion. The slab is Co48Si96, with its lowest 72 atoms held, in a cell of 1.49 nm² by 30 Å, with a dipole correction. Its k-mesh is 2×2 shifted for structures and 3×3 shifted for energies, which are extrapolated from a Gaussian smearing of 0.2 eV. Each energy had a search for lower electronic states. rev-vdW-DF2's also tested for a magnet, and the other methods have spin only where it found one. But r²SCAN+rVV10, which favours magnets, was tried with spin on this layer in any case. In a bond or a structure the slab's atoms are marked (s) and the layer's (l), and z is from the slab's highest atom under the layer alone. Atoms count as bonded within 1.22 times the sum of their covalent radii plus 0.1 Å, and hollows of different stacking aren't told apart. Wavenumbers are with the slab held still, so by the reduced mass the stretch of a bond to one of its atoms is too low, by up to about half where that atom is much the lighter. The layer is held still too, so the stretch of a heavy atom's bond to one of its light atoms can be several times too low. The layer serves as the surface. Its atoms stay near their places in the lowest arrangement found in which all touch the slab, and none of the slab's moves by over about 1.8 Å. Each energy is taken against that layer alone. Whatever the equation names is added to the whole layer. Whether such a layer would form, or last at a process's temperature, isn't tested here. Each reactant and product is at its lowest found, in a cell of its own with the whole layer. But Co(EtCp)2* was sought by landing the free molecule, so a lower form may lie behind a barrier. A path may pass through such a form, and the values still count from the given one.", "the_layer_alone_in_rev-vdW-DF2": {"copies_by_their_bonds": {"Co to 3 Co and 4 Si": 9}}, "search": "The learned potential PET-MAD began 32 scans, and refined the lowest. DFT tried 2 of its lowest paths, and a lower one may exist. Moves between sites are taken to be faster than the step.", "known_errors": ["Against 15 barriers of small molecules on Ru, Rh, Ir and NiAl, derived from measurements (three are those of functionals that match molecular beams, one of them RPBE), the mean absolute error was 0.41 eV (46% of the mean size) in rev-vdW-DF2, 0.50 (55%) in r²SCAN+rVV10, 0.35 (39%) in optB88-vdW and 0.16 (18%) in RPBE. On average rev-vdW-DF2 put the 7 from the gas 0.56 eV (77%) too low, the 5 splittings on the surface 0.29 eV (31%) too low and the 3 recombinations 0.28 eV (22%) too high. In rev-vdW-DF2, 29 differences between them of over 0.2 eV (0.87 on average) were 58% off, and 86% had the right sign. So rev-vdW-DF2 missed our pass mark (0.2 eV and 25%, with differences under 50% off and 85% right in sign). RPBE met it. Trends between faces are barely tested. No measured case had a halogen, a precursor or a large ligand, or was on Mo or a silicide.", "In all 26 whole reactions that were checked against tabulated enthalpies (of metal halides, carbonyls and RuO₄), all four methods put the way from the gaseous precursor to the film too far uphill, by a mean 1.6 to 1.9 eV a molecule (47% to 57% of the mean size). Their spread doesn't show this error, and how it's shared among the steps is unknown.", "That check is of clean faces. Among spectators only two values were checked, water's binding among O on Ru and CO's barrier to burning among O on Rh (with 0.44 of a layer, against the measured 0.5), and the mean absolute error was 0.18 eV (20% of the mean size) in rev-vdW-DF2, 0.33 (37%) in r²SCAN+rVV10, 0.18 (21%) in optB88-vdW and 0.27 (30%) in RPBE. These are too few for a pass.", "A lower arrangement may exist. A fragment that is no step's reactant has seldom had such a start.", "It found one for 1 of the 2 that had none.", "In 14 random cases with no spin in the narrower cells, VASP's r²SCAN+rVV10 gave the saddles' heights over their two ends within 0.008 eV of this program's on average (1.0% of their mean size), and 0.04 eV at worst."], "outcome": "On the lowest proposed path DFT couldn't converge this step's saddle, so the barrier is only an estimate, which may be too high or too low. The top is no stationary point: DFT relaxed it with its reacting coordinates held where PET-MAD's path was highest, and with springs on any other bond within the adsorbate that was about to part. Its distances from the slab were held too, as a first relaxation slid away from that point or was otherwise unsound. ", "top_above_the_reactants_eV": {"clean": {"rev-vdW-DF2": 2.12, "r²SCAN+rVV10": 2.06, "optB88-vdW": 2.04, "RPBE": 2.23}}, "top_above_the_free_molecule_eV": {"clean": {"rev-vdW-DF2": 0.28, "r²SCAN+rVV10": 0.1, "optB88-vdW": 0.09, "RPBE": 1.66}}, "in_rev-vdW-DF2": {"apart": {"Co(EtCp)2*": "C to 1 Co (×4)"}, "at_the_top": {"bonds_to_the_slab_Å": {"H7–Co(l)": [1.82], "C10–Co(l)": [2.21], "C12–Co(l)": [2.03], "C12–Si(s)": [2.42], "C14–Co(l)": [2.07], "C16–Co(l)": [2.16]}, "own_bonds_Å": {"C2–C6": 1.52, "C6–H7": 1.16, "C6–C9": 1.48, "Co1–C10": 2.02, "C9–C10": 1.44, "Co1–C12": 2.06, "C10–C12": 1.48, "Co1–H13": 1.74, "C12–H13": 1.16, "C12–C14": 1.51, "C9–C16": 1.41, "C14–C16": 1.45, "C18–C22": 1.52, "Co1–C25": 2.07, "C22–C25": 1.5, "Co1–C26": 2.08, "C25–C26": 1.43, "Co1–C28": 2.04, "C26–C28": 1.43, "Co1–C30": 2.04, "C28–C30": 1.44, "Co1–C32": 2.06, "C25–C32": 1.44, "C30–C32": 1.42}, "bader_charge_e": -0.28, "bader_charges_e": {"Co1": 0.62, "C2": 0.03, "C6": 0.04, "C9": 0.0, "C10": -0.26, "C12": -0.32, "C14": -0.16, "C16": -0.12, "C18": 0.03, "C22": 0.06, "C25": -0.09, "C26": -0.11, "C28": -0.11, "C30": -0.11, "C32": -0.12}, "work_function_eV": {"the_layer_alone": 4.77, "with_it": 3.89}, "moment_of_the_cell_μB": 0.9, "wavenumbers_cm-1": "81i 33 48 54 60 87 87 97 107 140 173 182 208 217 230 252 269 310 327 360 374 390 420 429 465 550 559 569 587 610 615 631 690 704 737 747 764 766 789 805 826 840 860 873 883 899 958 964 985 1002 1011 1022 1032 1039 1042 1048 1054 1110 1160 1165 1204 1213 1220 1257 1270 1282 1321 1323 1328 1338 1345 1356 1359 1367 1386 1424 1430 1438 1441 1445 1447 2322 2404 2557 2868 2918 2932 2935 2941 2978 3001 3004 3017 3074 3089 3109 3127 3136 3148"}}, "notes": ["Co(EtCp)2* is bound differently on the clean face (no bond to the slab), so the two faces' values are of unlike states.", "Co(EtCp)2* is taken as it lands from the gas, with no full bond from its Co to the slab. A form with one may be much lower, and may be the one in which it lands on another face.", "On the clean face, the saddle's mode hardly changes the reacting Co–C distance, so it's mainly another motion, such as a turn, a slide or an approach to the slab."], "doubts": ["Some of these results are doubtful; see the notes after them."], "notes_on_the_results": {"doubts": ["Co(EtCp)2* has a moment in r²SCAN+rVV10 that differs from rev-vdW-DF2's by over 2 μB, so that energy may include the slab's own magnetism.", "Co(EtCp)2* on the clean face has no bond to the surface, but a Bader charge of +0.62 e in rev-vdW-DF2. The energy of such a transfer of charge depends on the cell's area, and these functionals tend to overstate it.", "The layer alone has a moment in r²SCAN+rVV10 that differs from rev-vdW-DF2's by over 2 μB, so that energy may include the slab's own magnetism."]}, "run_times": ["a search for a fragment's layers with the learned potential PET-MAD (179 atoms): 6,278 s on 16 vCPUs (AMD EPYC).", "anneals by molecular dynamics, and relaxations with a learned potential, and not DFT (153 atoms): 101 s on one shared H100.", "relaxations with a learned potential, and not DFT (153 atoms): 1 s on one shared H100.", "rev-vdW-DF2 relaxation of a slab in our DFT code, 4 runs (153 atoms): 255 to 503 s each on 16 vCPUs (AMD EPYC, Intel Xeon).", "rev-vdW-DF2 single point on a slab in our DFT code, with a search for lower electronic states, 3 runs (153 atoms): 82 to 1,539 s each on 16 vCPUs (AMD EPYC, Intel Xeon).", "a search for a fragment's poses with the learned potential PET-MAD (186 atoms): 1,904 s on 16 vCPUs (AMD EPYC).", "a search for a step's saddles with the learned potential PET-MAD (186 atoms): 5,287 s on 16 vCPUs (AMD EPYC).", "rev-vdW-DF2 search for a saddle and its ends in our DFT code, with the learned potential PET-MAD choosing the steps, 2 runs (186 atoms): 11,623 to 20,370 s each on 16 vCPUs (AMD EPYC, Intel Xeon).", "r²SCAN+rVV10 single point on a slab in our DFT code, with a search for lower electronic states (153 atoms): 297 s on 16 vCPUs (AMD EPYC).", "optB88-vdW single point on a slab in our DFT code, with a search for lower electronic states (153 atoms): 361 s on 16 vCPUs (Intel Xeon).", "RPBE single point on a slab in our DFT code, with a search for lower electronic states (153 atoms): 279 s on 16 vCPUs (Intel Xeon).", "r²SCAN+rVV10 single point on a slab in our DFT code, with a search for lower electronic states, 2 runs (153 to 186 atoms): 686 to 5,545 s each on 32 vCPUs (AMD EPYC).", "rev-vdW-DF2 relaxation of a held top in our DFT code, with the learned potential PET-MAD choosing the steps, 2 runs (186 atoms): 294 to 347 s each on 16 vCPUs (Intel Xeon).", "rev-vdW-DF2 single point on a slab in our DFT code, with a search for lower electronic states (186 atoms): 473 s on 32 vCPUs (AMD EPYC).", "optB88-vdW single point on a slab in our DFT code, with a search for lower electronic states (186 atoms): 432 s on 32 vCPUs (AMD EPYC).", "RPBE single point on a slab in our DFT code, with a search for lower electronic states (186 atoms): 635 s on 32 vCPUs (AMD EPYC).", "rev-vdW-DF2 force constants of an adsorbate by finite differences in our DFT code, 6 runs (186 atoms): 1,969 to 4,980 s each on 16 vCPUs (Intel Xeon)."]}